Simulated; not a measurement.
{"formula": "Li4Mn3Ti3Sn2O16", "space_group": "Cm", "property": "Mössbauer parameters", "of": {"nucleus": "119Sn"}, "method": {"name": "r²SCAN", "program": "dft", "known_error": "In our tests its isomer shifts missed 27 measured ones by 0.12 mm/s on average, and its splittings were typically a quarter off, and too large for tin(II)."}, "notes": ["The parameters are for atoms at rest. Velocities are for the γ ray of 23.87 keV. They are calculated without the U, on the structure and in the magnetic order that r²SCAN+U gave. The splitting has the sign of eQVzz, for the excited level's tabulated quadrupole moment Q of −132 mb (Stone, IAEA, INDC(NDS)-0833, 2021). A site's number counts its element's sites in the structure's order.", "The hyperfine field rests on the calculated magnetic order, leaves out its orbital and dipolar parts, and isn't given as a value. At Sb in Pd₂MnSb it was 15% too large (Phys. Rev. C 13, OSTI 7362589).", "The isomer shift is against CaSnO₃ or SnO₂, from the density at the nucleus by a straight line that is fitted to the measured shifts of 27 sites. How well it ranks similar crystals hasn't been tested.", "Spin–orbit coupling is left out, which can move the gradients at and beside Sn. In our tests it moved some heavy elements' by next to nothing, and Bi's in Bi₂Se₃ by over half.", "The gradients are those of the magnetic state, whose order, uneven filling of the orbitals or slight distortion can give a site a gradient or an asymmetry that the structure's symmetry forbids.", "The remaining notes are on the crystal's structure and ground state.", "In our tests on oxides, the gap in r²SCAN with a U missed measured ones by 0.5 eV on average, and was about as often too wide as too narrow.", "r²SCAN+U can choose the wrong magnetic order, or give one to a crystal that really has none."], "caution": "The crystal's structure or ground state is in some doubt; see the notes after the results.", "values": {"sites": {"Sn1": {"isomer_shift_mm_per_s": 0.21, "quadrupole_splitting_mm_per_s": -0.9, "Vzz_1e21_V_per_m2": 10.6, "asymmetry": 0.41, "Vzz_axis": "towards a neighbouring O", "contact_hyperfine_field_T": null}, "Sn2": {"isomer_shift_mm_per_s": 0.17, "quadrupole_splitting_mm_per_s": -0.61, "Vzz_1e21_V_per_m2": 7.3, "asymmetry": 0.01, "Vzz_axis": "towards a neighbouring O", "contact_hyperfine_field_T": null}}, "mean_isomer_shift_mm_per_s": 0.19}, "structure": {"cell": {"a": 10.566, "b": 5.87, "c": 9.715, "beta": 92.15}, "sites": [["Li", "2a", 0, 0, 0], ["Li", "2a", 0.0131, 0, 0.5029], ["Li", "2a", 0.3345, 0, 0.4097], ["Li", "2a", 0.6616, 0, 0.9085], ["Mn", "2a", 0.8354, 0, 0.2232], ["Mn", "4b", 0.4181, 0.246, 0.7218], ["Ti", "2a", 0.1718, 0, 0.7302], ["Ti", "4b", 0.0907, 0.2532, 0.225], ["Sn", "2a", 0.3378, 0, 1.0004], ["Sn", "2a", 0.6766, 0, 0.5019], ["O", "2a", 0.003, 0, 0.8132], ["O", "2a", 0.0159, 0, 0.3179], ["O", "2a", 0.1688, 0, 0.1151], ["O", "2a", 0.3349, 0, 0.6233], ["O", "2a", 0.4788, 0, 0.8438], ["O", "2a", 0.5232, 0, 0.345], ["O", "2a", 0.6551, 0, 0.1159], ["O", "2a", 0.8523, 0, 0.6046], ["O", "4b", 0.0989, 0.2411, 0.6103], ["O", "4b", 0.2354, 0.2671, 0.3545], ["O", "4b", 0.2506, 0.2201, 0.8559], ["O", "4b", 0.432, 0.2506, 0.1048]], "relaxed_in": "r²SCAN+U (U = 1.7 eV on Mn and 1.4 eV on Ti)", "starting_structure": "a calculated one from the Materials Project"}, "ground_state": {"method": "r²SCAN+U", "program": "dft", "energy_above_hull_meV_per_atom": 37, "magnetic_order": "ferrimagnetic", "kind_of_order_is_decided_in_this_method": false}, "notes_on_the_results": {"notes": ["At Sn1 the calculation gives a contact hyperfine field of +14.6 T, counted as positive along the crystal's net spin moment.", "At Sn2 the calculation gives a contact hyperfine field of +5.5 T, counted as positive along the crystal's net spin moment.", "By Löwdin's projections, Sn1's valence shell holds 0.84 s and 1.47 p electrons, of which the p orbital along the axis of Vzz holds 0.49 electrons, and the two across it 0.49 each on average; Sn2's valence shell holds 0.83 s and 1.47 p electrons, of which the p orbital along the axis of Vzz holds 0.48 electrons, and the two across it 0.49 each on average. These counts move charge from anions to cations, so they compare only between sites with like neighbours, and to about 0.03 electron. In our tests an imbalance of under 0.2 electron followed the gradient poorly. In a few test crystals an s electron was worth about +3.6 mm/s of shift, and a p electron −0.4.", "The remaining notes are on the crystal's structure and ground state.", "The magnetic order is undecided, since most of the net moment is that of Mn spins, alone or in chains or layers, on which the other spins' couplings largely cancel, and no order was obtained that differs only in that these alternate.", "The electrons with a U may settle in several states, and this is the lowest that a search found in this cell."]}, "run_times": {"this_property": ["r²SCAN single point, 3 runs (28 atoms, spin-polarised): from 46 s (32 k-points) to 4.2 min (144 k-points) on 16 vCPUs (Intel Xeon), summing to 8.5 min.", "r²SCAN single point with electric field gradients (28 atoms, 144 k-points, spin-polarised): 2.4 min on 16 vCPUs (Intel Xeon).", "Together these used 2.9 vCPU-hours."]}}